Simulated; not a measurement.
{"material": "amorphous SiO₂/largely crystalline HfO₂ with an oxide layer of 75% P and 25% Nb", "family": "dipole layers between amorphous silica and largely crystalline hafnia", "design": {"dopant": "Nb", "codopant": "P", "share": 75}, "added_cations_1e14_per_cm2": {"Nb": 1.81, "P": 5.44}, "method": "Learned potentials made this structure. NEP89 quenched the two films, and PET-MAD relaxed them, and then, with every mass set to 25 u, melted the middle of the stack at 5000 K, held it at 3200 K for 4.5 ps, cooled it to 1400 K in 9 ps and then to 100 K, and relaxed it. r²SCAN at 500 eV (PAW, Γ point, dipole correction) then relaxed it for up to 12 steps, towards 0.12 eV/Å. Atoms tagged 0 stayed where the potentials put them, and those tagged 2 moved as one body. The undoped stacks' and crystalline oxides' values were calculated beforehand in the DFT code, with the same PAW files. A threshold shift is the vacuum step of a blank, which is the same stack with a layer of HfO₂, less this stack's. Each film's order is measured by the strongest Bragg peak of its outermost 12 cations, which is 1 in a perfect crystal. With only that many atoms, even a glass has a sizeable peak by chance. They are mostly atoms that are held during the melt, so either film can be less ordered nearer the layer. A cell counts only if a chain of bonds to oxygen joins the silica to the hafnia. By our own rule, a bond is within 1.25 times the sum of two covalent radii, or 3.1 Å for Ag, Cd, Hg, Tl, Pb, Bi and Po. This test wasn't applied to the blank's cells, or to those of the check against measurements. In trials with P alone, no chain of bonds joined the silica to the hafnia in 3 of 16 cells. The shift of such a cell is that of two separate faces with the oxide between them, and not of a bonded gate stack.", "check_against_measurements": "This method missed its check: for six elements, differences between mean shifts were 0.32 V off, where 0.25 was allowed and predicting no change gives 0.44. That supports a large change's direction, and not its size. The other quantities are unchecked. No measured shift was compared for Nb. No measured shift was compared for P.", "limits": "There is no silicon channel, gate metal or fixed charge, and the layer was put at the interface by hand. The potentials have no explicit long-range electrostatics. PET-MAD's energies favour large dipoles more than r²SCAN's do, so it probably exaggerates differences between layers. The slab's free faces can set its gap. The melt's height is fixed by an assumed volume for each oxide, which the added thickness mostly repeats.", "zero_of_the_shifts": "The blank only adds HfO₂ to HfO₂, which should shift nothing, yet its vacuum step lies 0.26 ± 0.05 V from that of the stack with no layer, for an unknown cause. So the zero of these shifts is unsure by about that much, and those from the blank were mostly more negative than the measured ones.", "threshold_shift_of_all_cells_V": {"mean": -0.595, "standard_error": 0.086, "cells": 114, "mean_from_the_stack_with_no_layer": -0.318}, "r2SCAN": {"vacuum_step_hafnia_less_silica_eV": -0.153, "slab_gap_eV": 3.131, "highest_filled_state_shares": {"Si": 0.0, "O": 0.95, "Hf": 0.05, "P": 0.0, "Nb": 0.0}, "lowest_empty_state_shares": {"Si": 0.0, "O": 0.32, "Hf": 0.01, "P": 0.04, "Nb": 0.63}, "threshold_shift_V": -1.375, "largest_force_left_eV_per_angstrom": 0.163, "dopants": {"Nb": {"effective_coordination_number": 3.58, "oxygen_bond_angstrom": 1.863, "share_of_its_oxygens_on_Si": 0.0, "share_of_its_oxygens_on_Hf": 0.2}, "P": {"effective_coordination_number": 3.96, "oxygen_bond_angstrom": 1.542, "share_of_its_oxygens_on_Si": 0.08, "share_of_its_oxygens_on_Hf": 0.67}}, "strongest_Bragg_peak_of_the_outermost": {"Hf": 1.0, "Si": 0.51}, "fewest_bonds_to_cut_to_part_the_films": 2, "Si_O_Si_bridges": 47, "oxygens_on_one_Si": 2, "O_O_bonds": 0}, "structure_from_the_learned_potentials": {"cell_angstrom": [10.5, 10.5, 30.0], "elements": "Si O O O O O O O O O Si O Si O O Si Si Si O O O O Si O O O O O Si O O Si O O O Si Si O O O O O O O O Si O Si O O Si Si Si O Si Si Si Si O O Si O O Si O O O Si O O Si O O O Hf Hf Hf O O Hf Hf O O O O Hf O O O Hf O O Hf O O O Hf O O Hf Hf Hf O Hf O O O O Hf O Hf O O O Hf Hf O O O O Hf O Hf O Hf O O O O Hf O O O O O O O Hf O O O O Hf Hf O O P O O O P O O Nb O P O O O P O O O P O O O P O Nb O O", "tags": "1011111110001011000010010010010011111100010010001011111110001100110001112112111111112222111212121212212112212222211121222121221212221121112112221111111111111111111111111111", "positions_angstrom": [[6.785, 4.364, 11.442], [1.604, 3.578, 8.443], [8.789, 1.598, 9.63], [0.498, 2.964, 10.681], [7.806, 5.554, 11.702], [8.148, 9.593, 9.516], [7.289, 0.386, 11.584], [5.993, 4.61, 10.028], [5.609, 9.249, 10.324], [5.848, 6.997, 8.805], [1.526, 3.075, 6.91], [8.261, 9.441, 5.178], [8.33, 1.582, 11.204], [1.726, 1.472, 6.844], [9.932, 6.916, 11.789], [0.665, 7.933, 11.687], [8.939, 3.014, 5.825], [4.393, 4.19, 6.852], [9.164, 0.213, 7.302], [5.529, 4.785, 5.793], [4.305, 0.94, 10.357], [5.599, 0.946, 6.007], [9.341, 0.075, 5.684], [0.386, 9.184, 12.73], [7.541, 5.536, 7.363], [2.897, 3.779, 6.246], [4.216, 2.358, 12.609], [0.413, 10.182, 5.422], [8.28, 0.438, 8.622], [2.07, 7.255, 12.128], [4.138, 5.215, 8.084], [7.196, 8.347, 5.811], [1.651, 5.302, 10.546], [7.626, 8.192, 11.63], [0.808, 0.465, 9.732], [0.602, 1.394, 11.064], [1.462, 9.536, 9.297], [5.754, 4.455, 12.678], [1.435, 9.415, 7.662], [3.192, 10.084, 5.774], [8.231, 4.339, 5.121], [9.746, 1.207, 11.942], [5.116, 2.912, 7.547], [6.744, 0.899, 8.337], [8.441, 6.785, 9.519], [7.1, 5.345, 5.803], [7.702, 2.66, 6.848], [7.386, 6.855, 8.307], [2.964, 9.298, 9.861], [7.171, 6.848, 5.123], [1.684, 3.796, 10.0], [4.983, 5.736, 9.383], [3.412, 1.854, 11.318], [7.581, 2.964, 11.497], [4.39, 10.013, 9.607], [8.463, 6.88, 11.14], [7.136, 9.476, 10.79], [1.708, 10.411, 6.406], [7.702, 8.119, 7.34], [9.097, 1.572, 5.033], [4.365, 3.863, 13.176], [3.194, 4.912, 12.764], [4.488, 10.1, 8.003], [6.295, 1.896, 7.145], [0.632, 8.434, 10.144], [2.019, 1.19, 11.853], [5.653, 8.899, 5.828], [4.717, 10.113, 6.394], [10.487, 3.394, 6.335], [3.114, 3.189, 10.453], [2.782, 5.926, 11.54], [4.057, 6.267, 10.599], [4.742, 6.06, 24.967], [1.098, 5.942, 21.384], [8.715, 9.201, 16.123], [6.181, 9.563, 23.44], [10.273, 2.359, 19.942], [1.54, 1.399, 16.532], [8.723, 2.491, 21.198], [7.494, 0.872, 20.87], [0.177, 9.531, 19.399], [9.23, 7.922, 20.147], [3.639, 2.427, 20.523], [3.699, 6.131, 21.102], [2.301, 6.062, 24.916], [0.931, 2.562, 23.435], [9.993, 9.562, 24.967], [5.066, 0.813, 23.149], [1.151, 9.606, 21.335], [5.17, 2.754, 19.193], [1.512, 4.818, 19.159], [10.315, 7.812, 23.152], [2.966, 10.401, 16.212], [5.068, 7.811, 23.154], [4.615, 2.723, 17.136], [10.317, 4.313, 23.151], [7.287, 7.804, 20.409], [2.301, 2.562, 24.908], [7.008, 10.232, 16.798], [8.847, 4.31, 24.544], [6.184, 2.562, 23.445], [7.604, 4.234, 20.792], [9.993, 6.061, 24.967], [2.806, 7.879, 20.836], [3.729, 9.66, 20.774], [5.067, 4.311, 23.153], [2.342, 0.81, 22.953], [1.978, 9.314, 17.731], [0.932, 6.063, 23.441], [2.301, 9.566, 24.914], [3.595, 4.31, 24.541], [7.552, 2.565, 24.923], [7.595, 4.307, 22.96], [6.716, 9.558, 21.315], [2.664, 4.491, 20.817], [0.037, 6.145, 19.651], [7.594, 0.817, 22.96], [6.225, 2.53, 21.217], [7.594, 7.812, 22.959], [4.742, 9.561, 24.964], [3.595, 0.81, 24.539], [2.009, 6.751, 17.193], [6.181, 6.061, 23.443], [3.969, 4.42, 19.033], [3.596, 7.81, 24.542], [7.551, 9.565, 24.914], [9.739, 9.511, 17.632], [2.345, 4.313, 22.954], [9.427, 4.5, 20.026], [8.846, 7.811, 24.543], [9.995, 2.56, 24.964], [10.315, 0.811, 23.149], [4.617, 10.432, 17.66], [3.693, 7.677, 18.764], [4.742, 2.559, 24.967], [1.169, 2.671, 21.303], [1.214, 0.84, 19.409], [2.568, 0.722, 20.912], [7.552, 6.063, 24.916], [8.236, 4.199, 14.049], [9.228, 0.452, 19.94], [2.344, 7.811, 22.958], [0.932, 9.562, 23.439], [8.847, 0.811, 24.543], [6.725, 6.055, 21.253], [1.238, 7.788, 19.554], [8.238, 6.3, 17.434], [9.641, 10.418, 14.64], [10.27, 8.168, 15.007], [3.612, 8.454, 16.257], [4.993, 2.43, 15.689], [10.096, 2.779, 15.56], [7.896, 7.367, 16.39], [8.246, 3.471, 15.546], [4.305, 5.513, 16.539], [2.861, 8.012, 17.531], [1.668, 9.888, 14.717], [6.377, 0.909, 19.005], [10.394, 2.767, 17.937], [6.067, 10.165, 18.033], [7.947, 4.893, 16.743], [4.458, 3.587, 14.795], [6.785, 3.769, 19.063], [0.72, 2.666, 16.657], [6.397, 8.898, 18.803], [6.553, 2.43, 15.567], [1.698, 3.848, 16.469], [0.277, 9.416, 14.285], [7.42, 6.436, 18.699], [2.966, 5.032, 17.483], [4.354, 1.128, 15.24], [9.731, 6.281, 17.723]]}, "structure_after_r2SCAN": {"cell_angstrom": [10.5, 10.5, 30.0], "elements": "Si O O O O O O O O O Si O Si O O Si Si Si O O O O Si O O O O O Si O O Si O O O Si Si O O O O O O O O Si O Si O O Si Si Si O Si Si Si Si O O Si O O Si O O O Si O O Si O O O Hf Hf Hf O O Hf Hf O O O O Hf O O O Hf O O Hf O O O Hf O O Hf Hf Hf O Hf O O O O Hf O Hf O O O Hf Hf O O O O Hf O Hf O Hf O O O O Hf O O O O O O O Hf O O O O Hf Hf O O P O O O P O O Nb O P O O O P O O O P O O O P O Nb O O", "tags": "1011111110001011000010010010010011111100010010001011111110001100110001112112111111112222111212121212212112212222211121222121221212221121112112221111111111111111111111111111", "positions_angstrom": [[6.81, 4.365, 11.431], [1.604, 3.578, 8.443], [8.798, 1.597, 9.619], [0.513, 2.958, 10.679], [7.834, 5.551, 11.672], [8.156, 9.592, 9.509], [7.309, 0.384, 11.575], [6.005, 4.604, 10.016], [5.624, 9.248, 10.32], [5.848, 6.997, 8.805], [1.526, 3.075, 6.91], [8.261, 9.441, 5.178], [8.35, 1.581, 11.197], [1.726, 1.472, 6.844], [9.951, 6.932, 11.79], [0.691, 7.943, 11.7], [8.939, 3.014, 5.825], [4.393, 4.19, 6.852], [9.164, 0.213, 7.302], [5.529, 4.785, 5.793], [4.325, 0.942, 10.342], [5.599, 0.946, 6.007], [9.341, 0.075, 5.684], [0.438, 9.22, 12.705], [7.541, 5.536, 7.363], [2.897, 3.779, 6.246], [4.263, 2.373, 12.578], [0.413, 10.182, 5.422], [8.28, 0.438, 8.622], [2.089, 7.246, 12.136], [4.138, 5.215, 8.084], [7.196, 8.347, 5.811], [1.673, 5.293, 10.559], [7.64, 8.191, 11.624], [0.824, 0.46, 9.735], [0.628, 1.39, 11.07], [1.474, 9.528, 9.301], [5.797, 4.471, 12.672], [1.435, 9.415, 7.662], [3.192, 10.084, 5.774], [8.231, 4.339, 5.121], [9.763, 1.207, 11.931], [5.116, 2.912, 7.547], [6.744, 0.899, 8.337], [8.451, 6.796, 9.509], [7.1, 5.345, 5.803], [7.702, 2.66, 6.848], [7.386, 6.855, 8.307], [2.978, 9.296, 9.857], [7.171, 6.848, 5.123], [1.696, 3.793, 10.001], [4.988, 5.729, 9.387], [3.442, 1.861, 11.307], [7.602, 2.963, 11.487], [4.402, 10.01, 9.609], [8.487, 6.887, 11.134], [7.15, 9.476, 10.788], [1.708, 10.411, 6.406], [7.702, 8.119, 7.34], [9.097, 1.572, 5.033], [4.42, 3.861, 13.192], [3.237, 4.902, 12.775], [4.488, 10.1, 8.003], [6.295, 1.896, 7.145], [0.654, 8.421, 10.144], [2.051, 1.199, 11.845], [5.653, 8.899, 5.828], [4.717, 10.113, 6.394], [10.487, 3.394, 6.335], [3.13, 3.184, 10.431], [2.802, 5.914, 11.56], [4.063, 6.261, 10.6], [4.838, 6.046, 24.952], [1.202, 6.007, 21.366], [8.757, 9.197, 16.094], [6.276, 9.549, 23.425], [10.363, 2.335, 19.925], [1.735, 1.487, 16.529], [8.821, 2.47, 21.191], [7.584, 0.856, 20.858], [0.247, 9.515, 19.366], [9.297, 7.905, 20.133], [3.725, 2.372, 20.478], [3.777, 6.116, 21.034], [2.396, 6.048, 24.901], [1.026, 2.548, 23.42], [10.088, 9.547, 24.952], [5.162, 0.798, 23.134], [1.212, 9.569, 21.314], [5.282, 2.753, 19.155], [1.613, 4.866, 19.162], [10.41, 7.798, 23.137], [3.09, 10.464, 16.164], [5.163, 7.796, 23.139], [4.946, 2.641, 17.091], [10.412, 4.298, 23.136], [7.355, 7.784, 20.388], [2.396, 2.548, 24.893], [7.05, 10.197, 16.79], [8.942, 4.296, 24.529], [6.279, 2.547, 23.43], [7.705, 4.21, 20.788], [10.088, 6.047, 24.952], [2.779, 7.804, 20.856], [3.745, 9.551, 20.652], [5.162, 4.296, 23.138], [2.437, 0.795, 22.938], [2.066, 9.305, 17.646], [1.027, 6.048, 23.426], [2.396, 9.551, 24.899], [3.69, 4.295, 24.526], [7.647, 2.55, 24.908], [7.69, 4.293, 22.945], [6.805, 9.543, 21.294], [2.763, 4.449, 20.773], [0.096, 6.139, 19.644], [7.689, 0.803, 22.945], [6.318, 2.516, 21.198], [7.689, 7.797, 22.944], [4.837, 9.546, 24.949], [3.69, 0.796, 24.524], [1.934, 6.799, 16.822], [6.276, 6.046, 23.428], [4.078, 4.399, 19.01], [3.691, 7.796, 24.527], [7.646, 9.551, 24.899], [9.774, 9.466, 17.606], [2.44, 4.299, 22.94], [9.526, 4.479, 20.022], [8.941, 7.797, 24.528], [10.09, 2.546, 24.949], [10.41, 0.797, 23.134], [4.659, 10.407, 17.659], [3.623, 7.315, 18.417], [4.837, 2.545, 24.952], [1.26, 2.66, 21.276], [1.302, 0.805, 19.396], [2.664, 0.67, 20.882], [7.647, 6.048, 24.901], [8.487, 4.292, 13.995], [9.302, 0.439, 19.898], [2.439, 7.797, 22.943], [1.027, 9.548, 23.424], [8.942, 0.797, 24.528], [6.824, 6.034, 21.234], [1.306, 7.773, 19.459], [8.333, 6.283, 17.405], [9.689, 10.446, 14.622], [10.361, 8.196, 14.973], [3.648, 8.502, 16.08], [5.217, 2.393, 15.626], [10.329, 2.902, 15.542], [7.995, 7.347, 16.35], [8.448, 3.509, 15.475], [4.421, 5.452, 16.433], [2.814, 7.972, 17.274], [1.721, 9.978, 14.678], [6.454, 0.869, 18.994], [10.532, 2.772, 17.932], [6.116, 10.135, 18.031], [8.065, 4.873, 16.713], [4.566, 3.541, 14.786], [6.897, 3.758, 19.054], [0.912, 2.766, 16.681], [6.412, 8.858, 18.79], [6.755, 2.437, 15.364], [1.895, 3.932, 16.594], [0.341, 9.461, 14.276], [7.506, 6.422, 18.659], [3.127, 5.273, 17.529], [4.559, 1.086, 15.19], [9.821, 6.273, 17.71]]}, "notes_on_the_results": {"note": "This is one small cell. Its step scatters from cell to cell by 0.6 to 1.2 V, depending on the layer, so only the mean of many is a prediction. A state's shares are as the DFT code divides it among the atoms, and another division would give other shares. In 30 of the 114 cells in the mean, cutting 3 bonds or fewer would part the two films. The other 84 have a mean shift of −0.62 ± 0.10 V."}, "run_times": ["melt and quench of 2 cells with the learned potential PET-MAD, 64 runs (172 atoms): 2,128 to 6,033 s each on 4 vCPUs (AMD EPYC, Intel Xeon).", "r²SCAN relaxation, 127 runs (172 atoms): 105 to 955 s each on 16 vCPUs (AMD EPYC, Intel Xeon).", "HSE06 single point, 3 runs (172 atoms): 422 to 523 s each on 16 vCPUs (AMD EPYC, Intel Xeon)."]}